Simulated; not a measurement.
{"formula": "Zr2CuGe2", "space_group": "C2/m", "property": "optical response and colour of a metal", "method": {"name": "r²SCAN", "program": "dft", "known_error": "In our tests on 21 metals, its reflectance near 633 nm missed the measured one by 4 percentage points in the median, but by 19 to 28 in copper, TiN and AuAl₂, and in an earlier test by 38 in VN."}, "notes": ["The spectrum is that of independent particles, without local fields or spin–orbit coupling. The free electrons' damping isn't calculated, but taken as 0.1 eV. The transitions between bands are smeared by 0.1 eV, and their lifetimes, which would smooth peaks and dips, are left out.", "A reflectance is a flat surface's at normal incidence, and the colour is that of its mirror reflection in daylight. They and ε are means over polarisations. The film is free-standing and has that mean ε, and the sunlight is AM1.5G. The sphere is far smaller than the wavelength, and a value for a range is a mean over photon energy.", "r²SCAN puts the filled d bands of Cu too high, so any transitions from them begin too low, in a true metal by some tenths of an eV.", "The lowest plasmon is taken as the first energy at which ε₁ rises through zero with an ε₂ under 2, or under 5 if that zero is sharp. The strongest peak of energy loss can lie far higher. Over 8 eV ε₁ often grazes zero, so the plasmon can be many eV wide, and another zero could have counted. Its energy hasn't been tested against measurement."], "structure": {"cell": {"a": 10.166, "b": 3.907, "c": 9.754, "beta": 117.25}, "sites": [["Zr", "4i", 0.0076, 0, 0.175], ["Zr", "4i", 0.1919, 0, 0.6073], ["Cu", "4i", 0.2917, 0, 0.1593], ["Ge", "4i", 0.3534, 0, 0.9347], ["Ge", "4i", 0.4692, 0, 0.6124]], "relaxed_in": "r²SCAN", "starting_structure": "a calculated one from the Alexandria database"}, "values": {"unscreened_plasma_energy_of_free_electrons_eV": 3.22, "least_unscreened_plasma_energy_over_polarisations_eV": 2.79, "polarisation_of_plasmon_and_onset": "in the direction in which the crystal conducts best", "lowest_plasmon_eV": 17.12, "interband_onset_eV": null, "reflectance_percent": {"450 nm": 46, "550 nm": 50, "633 nm": 50, "650 nm": 49}, "permittivity_at_633_nm": {"ε1": 6.6, "ε2": 20}, "interband_ε2": {"0.5 eV": 40, "0.75 eV": 27, "1 eV": 27, "1.25 eV": 26, "1.5 eV": 23, "2 eV": 20, "3 eV": 15, "5 eV": 12}, "colour_CIELAB": {"L*": 76, "a*": 0, "b*": 3, "C*": 3}, "sunlight_absorbed_by_an_opaque_piece_percent": 48, "daylight_through_a_10_nm_film_percent": 24, "width_of_hyperbolic_range_eV": 0.0, "absorption_of_a_small_sphere_in_water_um2_per_um3": {"400 to 700 nm": 13, "700 to 1350 nm": 5.1}, "mean_interband_ε2_from_800_to_2500_nm": 27}, "ground_state": {"method": "r²SCAN", "program": "dft", "energy_above_hull_meV_per_atom": 16, "magnetic_order": "none"}, "notes_on_the_results": {"notes": ["The free electrons' plasma energy is 3.22 eV (3.8 at 10° from c, 3.0 at 37° from a and 2.8 along b). The plasmon is given for light polarised in the direction in which the crystal conducts best. That polarisation's ε₁ first rises through zero at 0.99 eV, but with an ε₂ of 26 that is too damped to count as a plasmon. The lowest zero that is sharp, or has little loss, is the plasmon at 17.12 eV.", "For light polarised in the direction in which the crystal conducts best, the ε₂ of the transitions between bands is already over 1 at 0.3 eV, the lowest energy that is looked at, so no onset is given. A clear window, in which it stays under 1 just above the plasmon, is looked for only where the plasmon lies under 5 eV.", "At 633 nm, depending on the polarisation, the reflectance runs from 46 to 52%, a contrast of 5 points by the unrounded values.", "The absorption of a small sphere of it in water has no strong, clear peak between 0.5 and 5 eV, but rises to 39 μm² per μm³ by 5 eV. The sphere's plasmon needs ε₁ near −3.5 and a small ε₂.", "From 0.59 eV to 1.02 eV, ε₁ is negative for one polarisation and positive for another, and that is the widest of several such stretches. But to count as hyperbolic it has to be larger in size than ε₂ in both, and no such range is 0.05 eV wide. Within that stretch it comes nearest at 0.77 eV, where ε is −12 + 31i at 4° from c and 8.3 + 22i along b."]}, "run_times": {"this_property": ["r²SCAN single point with independent-particle optics (10 atoms, 450 k-points, 144 bands, k·p interpolation between the k-points): 1.7 min on 16 vCPUs (Intel Xeon)."]}}